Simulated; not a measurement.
{"formula": "SrBiO2Br", "space_group": "Cmcm", "property": "point defect", "of": {"defect": "Tm on Bi's site"}, "method": {"name": "HSE06 supercell at one k-point, with the atoms held where r²SCAN left them after a search in PBEsol, and corrected for its size, with the 4f electrons of Tm held in the core, as many as Tm³⁺ has", "program": "VASP 6.6.1, with our DFT code for the band gap and the permittivities, and pydefect 0.10.1 for the correction", "known_error": "This sort of defect wasn't checked systematically, but donors' levels deeper than 0.1 eV were 0.3 eV from measured ones on average, and anion vacancies' 0.5 eV; any level at which the 4f shell of Tm gains or loses an electron is missing, and so is any charge that needs one; it binds localised holes less deeply than our study in r²SCAN, by up to 2 eV in the widest gaps."}, "notes": ["Charges from +2 to −2 were calculated, in a supercell of 60 atoms whose images lie 11.3 Å apart. There, at one mean-value k-point, away from Γ, VASP relaxed 13 defect structures with PBEsol, and then, with r²SCAN, the best at each charge that the defect held. A relaxation stops, often at its first step in the second functional, once it is predicted to gain under 4 meV more in the first or 8 meV in the second, and that gain is counted. One that runs out of steps may have up to 50 meV left. The size correction (after Kumagai and Oba) uses a static permittivity of 9.1 to 16.6 by axis.", "An electron that might trap itself beside it wasn't sought.", "The remaining notes are on the crystal's structure and ground state.", "With spin–orbit coupling a gap in r²SCAN is usually too narrow, so it needn't be nearer the real one than the gap without."], "caution": "Some of these results are doubtful; see the notes after them.", "structure": {"cell": {"a": 5.8, "b": 12.925, "c": 5.674}, "sites": [["Sr", "4c", 0, 0.1029, 0.25], ["Bi", "4c", 0, 0.4217, 0.25], ["O", "8e", 0.268, 0, 0], ["Br", "4c", 0, 0.7555, 0.25]], "relaxed_in": "r²SCAN", "starting_structure": "a measured one from the Crystallography Open Database"}, "values": {"stable_charges": null, "transition_levels": null}, "ground_state": {"method": "r²SCAN", "program": "our DFT code", "energy_above_hull_meV_per_atom": 0, "magnetic_order": "none"}, "notes_on_the_results": {"notes": ["VASP then ran HSE06 on two of the defect's structures and on the perfect cell, with the atoms held. Those are the states that were stable in r²SCAN or might become so, and the hybrid hasn't tested any other charge. The valence-band top is the perfect cell's highest level, moved by r²SCAN's step from its k-point to the true top, and the gap of 4.3 eV is HSE06's by our DFT code. These values leave out spin–orbit coupling, which narrows the ground state's gap by 0.23 eV.", "Its levels in HSE06 aren't settled, since the study in r²SCAN, with self-interaction taken out, traps a hole on it, and the hybrid binds it less than that study does, and by under 0.6 eV if at all, on a structure from that study.", "Counting from the valence-band top, the study from r²SCAN's energies, in the same gap, has (+1/0) at 0.48 eV. That study's energy at a charge of +1 isn't plain r²SCAN's, whose self-interaction tends to spread a carrier. The trapped hole's energy is taken from its orbital, as calculated in the same structure without that carrier.", "These further numbers aren't settled. By HSE06's own states, at +1 and 0, (+1/0) lies 0.10 eV inside the valence band, and the charge is 0 throughout the gap.", "The remaining notes are on the crystal's structure and ground state.", "Without spin–orbit coupling, a wide gap in r²SCAN of an oxide of Bi is typically within about 10% of the measured edge of absorption."]}, "run_times": {"this_property": ["Our DFT code, r²SCAN single point (10 atoms, 48 k-points): 7 s on 4 vCPUs (AMD EPYC).", "Our DFT code, HSE06 single point with band energies (10 atoms, 36 k-points, bands at 2 k-points): 43 s on 16 vCPUs (Intel Xeon).", "Our DFT code, r²SCAN single point with band energies (10 atoms, 90 k-points, bands at 4 k-points): 9 s on 4 vCPUs (Intel Xeon).", "Our DFT code, r²SCAN DFPT Γ-point phonons, permittivity and Born charges with their ground state (10 atoms, 48 k-points, further k-points of its own for the field's response): 22 s on 16 vCPUs (AMD EPYC).", "pydefect, finite-size charge corrections, 17 runs: 2 to 3 s each on 4 vCPUs (AMD EPYC), summing to 36 s.", "Its runs, timed or not, include those on the perfect crystal, and the semilocal search for the defect's structures."]}}